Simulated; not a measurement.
{"film": "amorphous In–Ga oxide (In:Ga = 3:1)", "defect": "two H in an oxygen vacancy", "method": "Plane-wave PAW DFT in VASP 6.6.1, with the potentials In_d, Ga_d_GW, Zn, O and H, at 450 eV, in a periodic amorphous cell of about 72 metal atoms, made self-consistent at the one k-point (¼, ¼, ¼). Each run begins with a rough one in PBEsol, which in a charged cell gives a BRMIX warning, as it starts from neutral atoms. Every run is a single point at a structure that r²SCAN relaxed in our DFT code, in a cell that a learned potential had quenched. A defect's structure is a minimum from a search about one site. It needn't be the lowest there, nor its charge the stable one. The cell has one defect for about 100 O, and a uniform background cancels any charge. Its O are matched to the perfect film's by the least movement, which also names any vacant site, and a distance from the defect is from the nearest of that site and its H. r²SCAN and LAK are meta-GGAs, and HSE06 is a screened hybrid. A shift is a core electron's binding energy, as XPS sees it, less its element's mean in the perfect cell. An initial-state shift has no hole, and is that of the depth of r²SCAN's 1s level, for the metals too. A shift with the hole comes from the cost in total energy of taking an electron from one atom's O 1s, In 3d, Ga 2p or Zn 2p shell and out of the cell, while the valence electrons relax, without spin, and the atoms and the other core electrons are held. That cost less the 1s level's depth is set against its mean over eight O, or two atoms of that metal, drawn at random from the perfect cell, and the difference is added to the initial-state shift. A defect's cell is aligned with the perfect one on the levels of the half of the atoms that lie furthest from the defect. The atoms described are any hydroxyl's O, the nearest metal to any H on metal and, where electrons are trapped, the nearby metal or pair of metals whose spheres gain most s electrons in r²SCAN. Beside an H, those must also match the metals that hold the electrons in our DFT code. If that leaves no O or no metal, the most changed one is added, which is that within 4 Å whose 1s level the defect moves most, up or down. In, Ga and Zn count as bonded to O within 2.65, 2.35 and 2.5 Å, and to H within 2.45, 2.2 and 2.25, and H to O within 1.3.", "film's_making": "The film is modelled by 8 cubic, periodic and stoichiometric cells of 180 atoms, with no surface and no hydrogen of their own. A learned potential cooled each from a melt, at 10 K/ps from 1,900 to 700 K, at no pressure. r²SCAN relaxed the cells to zero pressure, though a cube keeps a shear stress of about 1 GPa, and aged them: it put a vacancy (neutral, and +2) or a proton at each O, or a hydride beside each metal atom, relaxed, undid that and relaxed again, and kept any form that was over 0.04 eV lower with no O–O or metal–metal bond. A wider search can still find lower ones. A sputtered or ALD film isn't made so, and its structure may differ.", "known_errors": "An initial-state shift can have the wrong sign beside a defect: in our first 450 or so defects, r²SCAN's hole added 0.4 to 1.0 eV at a hydroxyl, and took 0.3 to 1.0 eV from a metal with trapped electrons, 0.2 ± 0.1 from a hydride's metal and 0.1 ± 0.2 from an O beside a vacancy. Beside a charged defect that was alone, with no free carriers, the shifts would be roughly 0.2 eV higher for each positive charge and lower for each negative one, which can be 100% of them, and that isn't added. The few drawn atoms leave the zero of the shifts with a hole unsure by about 0.04 eV, or 8% of a shift of 0.5 eV. In five defects' cells, a cutoff of 600 eV or four k-points moved r²SCAN's shifts by at most 0.01 eV, or 2% of their mean size. Between gases, such shifts were within about 5% of those of PySCF with all electrons, though each metal had only two or three gases. No larger cell was tried, and no second code has repeated a film.", "lab_check": "Against hydroxyls' measured O 1s shifts in eight crystalline hydroxides and oxyhydroxides, r²SCAN's were 14% (0.16 eV) off on average, mostly too small, which passes our bar of 25%. LAK's and HSE06's were 12% off. In amorphous InGaZnO₄, ZnGa₂O₄ and ZnAl₂O₄, seven separations of O 1s from a metal's line, less the same in that metal's own oxide, were 92% (0.23 eV) off in r²SCAN, which misses that bar, though the sources themselves scatter by 0.1 to 0.3 eV. The shifts of metal–metal bonds in GaSe and InSe had the right sign and were 33% too small, but are too few for a test. No shift at a vacancy or a hydride was checked.", "series": "XPS shifts: pairs of H in oxygen vacancies in amorphous In–Ga oxide (In:Ga = 3:1)", "cell": {"name": "cell 7, site 149", "atoms_with_no_defect": "In54 Ga18 O108", "side_Å": 13.26, "film's_density_g/cm³": 6.51}, "charge": "+2", "hydrogen_is": "one H on metal and a hydroxyl", "metals_about_the_vacant_site_in_the_perfect_film": "In2Ga2", "atoms_within_4_Å_of_the_defect_or_described_below,_by_their_numbers_in_this_cell,_xyz_in_Å": "the vacant site: 0.44 0.06 -0.08; H 179: 0.00 0.00 0.00; H 180: 3.64 1.89 -1.72; O 128: 4.14 1.14 -1.31; Ga 67: -0.61 -1.43 0.11; O 165: 3.12 3.48 -2.89; O 85: 1.48 0.58 -1.96; O 140: 2.35 -0.95 0.85; In 43: -0.63 1.38 -1.80; In 0: 0.42 1.72 1.60; Ga 62: 2.72 -0.11 -0.77; O 127: -0.08 2.58 -0.20; O 88: -1.73 0.82 1.72; In 8: 5.95 2.30 -0.37; O 90: 0.25 -2.61 -0.98; O 115: -2.43 -1.48 -0.20; O 178: 4.90 4.09 -0.36; O 118: -0.80 -2.30 1.74; In 29: 5.81 0.44 -3.22; O 96: 0.69 0.21 3.03; O 100: -1.54 -0.22 -2.75; In 3: 2.08 -0.01 -3.86; In 9: 4.22 5.07 -2.16; In 49: 3.73 2.99 -4.84; O 81: 5.63 2.13 -4.37; O 148: 2.48 2.30 1.45; Ga 71: 2.28 -0.74 2.69; In 38: -1.35 -0.75 3.14; O 72: -6.15 1.41 -1.78; In 28: 3.03 4.23 0.82; O 102: -2.76 1.90 -1.09; Ga 65: -3.17 1.40 0.67; O 159: 3.16 -1.75 -1.57; In 50: 1.15 4.41 -2.53; O 152: 2.30 5.21 -0.92; O 129: 4.00 -0.86 -4.15; Ga 63: -2.74 -1.45 -2.02; In 23: 2.07 -3.27 -0.21; O 133: 2.28 1.46 -5.28; O 103: 5.60 2.15 1.63; O 122: 6.04 -1.24 -2.02", "atoms": [{"line": "O 1s of atom 128", "is": "a hydroxyl's O", "neighbours_(and_how_many_O_each_metal_has)": "Ga at 1.97 Å (4 O), In at 2.34 Å (5 O), In at 2.64 Å (6 O); H at 0.986 Å", "from_the_defect_Å": 0.99, "in_the_perfect_film": "Ga at 1.98 Å (5 O), In at 2.08 Å (4 O), In at 2.38 Å (6 O), In at 2.48 Å (6 O)", "moved_from_there_Å": 0.54, "initial-state_shift_in_r²SCAN_eV": 1.34, "of_which_the_change_from_the_perfect_film_eV": 1.38, "shift_with_the_hole_eV": {"r²SCAN": 1.93, "LAK": 2.09, "HSE06": 1.96}}, {"line": "Ga 2p of atom 67", "is": "the nearest metal to an H on metal", "neighbours": "O at 1.82, 1.85 and 1.86 Å; H at 1.56 Å; nearest metal Ga at 3.01 Å", "from_the_defect_Å": 1.56, "in_the_perfect_film": "O at 1.81, 1.84, 1.85 and 1.86 Å; nearest metal Ga at 3.05 Å", "moved_from_there_Å": 0.14, "initial-state_shift_in_r²SCAN_eV": -0.04, "of_which_the_change_from_the_perfect_film_eV": 0.07, "shift_with_the_hole_eV": {"r²SCAN": -0.18, "LAK": -0.18, "HSE06": -0.21}}], "other_atoms_within_4_Å": {"columns": "the atom (and its neighbours), its distance from the defect in Å, its initial-state shift in r²SCAN, and the change in that from the perfect film, in eV", "rows": ["O 165 (In3) 2.05 -0.05 0.40", "O 85 (In2Ga) 2.21 0.17 0.48", "O 140 (InGa2) 2.35 0.37 0.22", "In 43 (5 O and 1 H, was 6 O) 2.36 0.23 0.31", "In 0 (5 O and 1 H, was 6 O) 2.36 0.10 0.33", "Ga 62 (4 O, was 5 O) 2.39 0.60 0.35", "O 127 (In3) 2.57 0.05 0.33", "O 88 (In3Ga) 2.57 -0.05 -0.02", "In 8 (5 O, was 4 O) 2.71 0.42 0.22", "O 90 (In2Ga) 2.80 0.01 0.10", "O 115 (InGa2) 2.85 -0.09 -0.18", "O 178 (In3Ga) 2.88 0.31 -0.10", "O 118 (In3Ga) 3.00 0.15 -0.07", "In 29 (6 O) 3.01 0.12 -0.11", "O 96 (In3Ga) 3.12 0.44 0.08", "O 100 (In2Ga) 3.16 -0.07 0.07", "In 3 (4 O) 3.26 0.41 0.16", "In 9 (6 O) 3.27 0.08 0.15", "In 49 (6 O) 3.31 -0.53 0.06", "O 81 (In3) 3.32 -0.01 0.11", "O 148 (In3) 3.38 0.17 0.11", "Ga 71 (4 O) 3.42 0.22 -0.05", "In 38 (6 O) 3.50 -0.44 -0.05", "O 72 (In4) 3.50 0.26 0.12", "In 28 (5 O) 3.51 0.48 0.09", "O 102 (In2Ga) 3.52 0.12 0.20", "Ga 65 (4 O) 3.52 0.20 0.27", "O 159 (In2Ga2) 3.59 0.32 0.07", "In 50 (5 O) 3.64 -0.10 0.16", "O 152 (In4) 3.67 0.01 0.13", "O 129 (In2Ga2) 3.68 0.62 -0.32", "Ga 63 (4 O) 3.70 -0.41 -0.11", "In 23 (6 O) 3.71 0.23 0.17", "O 133 (In4) 3.83 0.30 -0.06", "O 103 (In4) 3.89 0.38 0.14", "O 122 (In4) 3.95 -0.30 -0.20"]}, "initial-state_shifts_in_r²SCAN_of_the_cell's_106_O_other_than_a_hydroxyl's": {"mean_change_from_the_perfect_film_of_the_21_within_4_Å_eV": 0.08, "greatest_eV": {"here": 0.91, "at_the_same_sites_in_the_perfect_film": 0.94}, "number_over_+0.8_eV": {"here": 1, "at_the_same_sites_in_the_perfect_film": 2}}, "rough_addition_to_the_shifts_beside_the_defect_if_it_were_alone,_with_no_background_or_free_carriers,_as_a_point_charge_in_the_film's_calculated_static_permittivity_eV": 0.34, "mean_seconds_for_one_hole_on_16_vCPUs,_with_the_last_two_starting_from_r²SCAN's_orbitals": {"the start in PBEsol": 236, "r²SCAN": 380, "LAK": 552, "HSE06": 2264}, "run_times": ["r²SCAN ground state, with core levels and field gradients, in VASP, 2 runs (180 to 181 atoms): 654 to 723 s each on 16 vCPUs (AMD EPYC, Intel Xeon).", "single points with a core hole in r²SCAN, then LAK, then HSE06, in VASP, 2 runs (181 atoms): 3,275 to 3,593 s each on 16 vCPUs (AMD EPYC, Intel Xeon).", "LAK ground state, with core levels and field gradients, in VASP (181 atoms): 1,165 s on 16 vCPUs (AMD EPYC).", "HSE06 ground state, with core levels and field gradients, in VASP (181 atoms): 2,682 s on 16 vCPUs (Intel Xeon)."]}